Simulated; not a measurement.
{"formula": "CaPdGeO5", "space_group": "C2/c", "property": "Bader charges", "method": {"name": "r²SCAN, with Bader's analysis of the density", "program": "our DFT code", "known_error": "In our tests on over 100 crystals, our DFT code's and VASP's mean charges of an element differed by 0.01 e in the median, and by about 0.3 e at most, in perchlorates, where our DFT code's match a calculation with all the electrons."}, "notes": ["Sites are numbered by element in the order of the structure's list, and are given only where an element's atoms differ by 0.05 e or more.", "A Bader charge is not an oxidation state: in a salt it's usually smaller, and in an alloy it also counts how the atoms share the space.", "Our own script averages the atoms' charges, and gives any maximum of the density on a bond between two like atoms of a non-metal or metalloid to those atoms."], "caution": "The crystal's structure or ground state is in some doubt; see the notes after the results.", "structure": {"cell": {"a": 6.626, "b": 8.957, "c": 7.149, "beta": 114.72}, "sites": [["Ca", "4e", 0, 0.3366, 0.25], ["Pd", "4a", 0, 0, 0], ["Ge", "4e", 0, 0.6893, 0.25], ["O", "4e", 0, 0.0889, 0.25], ["O", "8f", 0.1143, 0.2048, 0.6117], ["O", "8f", 0.1849, 0.4368, 0.9321]], "relaxed_in": "r²SCAN", "starting_structure": "a calculated one from the Alexandria database"}, "values": {"mean_charges_e": {"Ca": 1.64, "Pd": 1.57, "Ge": 2.42, "O": -1.13}, "charges_of_unlike_sites_e": {"O1": -0.95, "O2": -1.17, "O3": -1.17}, "mean_basin_volumes_Å3": {"Ca": 11.8, "Pd": 10.9, "Ge": 7.9, "O": 13.1}}, "ground_state": {"method": "r²SCAN", "program": "our DFT code", "energy_above_hull_meV_per_atom": 36, "magnetic_order": "none"}, "notes_on_the_results": {"notes": ["The remaining notes are on the crystal's structure and ground state.", "In r²SCAN, a gap as narrow as this crystal's is often half the real one, or less."]}, "run_times": {"this_property": ["Our DFT code, r²SCAN single point with Bader charges (16 atoms, 245 k-points): 11 s on 16 vCPUs (AMD EPYC)."]}}